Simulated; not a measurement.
{"formula": "FrCuNpTe3", "space_group": "Cmcm", "property": "magnetic ground state among collinear orders", "method": {"name": "r²SCAN+rVV10", "program": "dft", "known_error": "On compounds of Ce, Yb and the actinides in our tests, it told rightly whether a magnet has a net moment or is an antiferromagnet in 29 of 41, and gave moments to 30 of 43 that have no magnetic order."}, "notes": ["The moments are spins alone, and a site's is that within a sphere whose radius is about 0.4 of its atom's shortest bond.", "A label such as Te1 counts that element's sites, in the structure's order.", "The values with spin–orbit coupling rest on a further run, with no atom moved and the spins started along c. All the others leave it out. A small change in an actinide's spin doesn't show that the coupling matters little.", "Nearly all the compounds of Fr from which the hull is built are copies of like elements' compounds, so a missing competing phase is likelier than usual.", "A partly filled 5f shell has several states in r²SCAN, and a calculation can end in one that is up to 0.1 eV per atom above the lowest, with another gap and another ranking of the magnetic orders.", "The moments on neptunium are the spins alone, without the orbital moment, which opposes the spin and is usually as large or larger. The real moments on neptunium, and their order, may be quite different, or they may vanish.", "With moments on an open 5f shell, the gap in r²SCAN+rVV10 was typically one to two thirds of HSE06's in our tests, both without spin–orbit coupling, which may narrow them.", "With spin–orbit coupling a gap in r²SCAN+rVV10 is usually too narrow, so it needn't be nearer the real one than the gap without."], "caution": "Some of these results are doubtful; see the notes after them.", "values": {"magnetic_order": "antiferromagnetic", "kind_of_order_is_decided_in_this_method": true, "net_moment_μB_per_formula_unit": 0.0, "site_moments_μB": {"Cu": [0.08, -0.08, 0.0], "Np": [3.29, -3.29], "Te1": [0.06, -0.06], "Te2": [0.07, -0.07, 0.0]}, "with_spin_orbit": {"sizes_of_spin_moments_μB": {"Np": 3.26}}, "without_it_on_the_same_k_points": {"sizes_of_spin_moments_μB": {"Np": 3.29}}, "list_of_orders": [{"order": "the ground state's order (spins opposed in half of the Np–Np pairs at 4.36 Å, none at 5.70 Å and 3/4 at 8.81 Å)", "energy_meV_per_magnetic_atom": -2.9}, {"order": "spins opposed in none of the Np–Np pairs at 4.36 Å, none at 5.70 Å and all at 8.81 Å", "energy_meV_per_magnetic_atom": -1.1}, {"order": "parallel spins", "energy_meV_per_magnetic_atom": 0}, {"order": "spins opposed in all of the Np–Np pairs at 4.36 Å, all at 5.70 Å and half at 8.81 Å", "energy_meV_per_magnetic_atom": 0.1}]}, "structure": {"cell": {"a": 4.358, "b": 17.076, "c": 11.416}, "sites": [["Fr", "4c", 0, 0.2584, 0.25], ["Cu", "4c", 0, 0.5336, 0.25], ["Np", "4a", 0, 0, 0], ["Te", "4c", 0, 0.944, 0.25], ["Te", "8f", 0, 0.381, 0.5606]], "relaxed_in": "r²SCAN+rVV10", "starting_structure": "a guess, made by putting other elements into another crystal's structure, with its cell estimated from like compounds, by learned potentials and a fit to DFT's volumes"}, "ground_state": {"method": "r²SCAN+rVV10", "program": "dft", "energy_above_hull_meV_per_atom": 0}, "notes_on_the_results": {"notes": ["By their coarse meshes of k-points, the list's energies can be several meV off.", "Spins are opposed in half of the Np–Np pairs at 4.36 Å and in none at 5.71 Å. The pairs that Te bridges at over 140° are Np–Te–Np at 5.71 Å (143°), all parallel.", "This is the lowest state found from ten collinear starts. The list's distances and energies, per Np, are from rougher runs with fewer k-points, on the structure relaxed from parallel spins. With the two compared states relaxed and with the full k-points, this state lies 2.6 meV per Np below parallel spins. The list leaves out further states, from +1.3 up."]}}